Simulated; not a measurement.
{"formula": "PbMnIn2Br6", "space_group": "P2_1/c", "property": "orbital make-up of the electronic states", "method": {"name": "r²SCAN+U+rVV10 (U = 1.7 eV on Mn), with Löwdin's projections of the states", "program": "our DFT code", "known_error": "In our tests on eleven compounds of Cr to Ni, VASP's U, which acts on other orbitals than our DFT code's, gave the d states 1 to 9 points more of the valence edge, in one made the lowest empty state another band's, and moved the d states' centre up by up to 0.4 eV and the anion's p down by up to 0.6 in the five where those were compared, while another choice of orbitals often changes a share by 10 to 60% of itself."}, "notes": ["Our DFT code projects the states on free atoms' orbitals, made orthogonal by Löwdin's method, and our own script averages over energy, so counts and shares are approximate.", "A shell's centre is the mean energy of the middle 80% of its filled states, over all its element's atoms, and its marks are the means around their 10% and 90% points. Its count includes its share of the bonds, so a formally empty shell has one too.", "Energies are from the valence-band top, and states are counted down to −12 eV, or −17 for Pb 6s, Pb 6p, In 5s, In 5p and Br 4p. A shell may have gaps between its marks, so its centre is a mean and needn't be a level. Weight in a distant band can pull a mark far out, and the centre too.", "The U lowers the filled states of the shell that it acts on and raises the empty ones, so these figures depend on its size.", "The shares of the highest filled and the lowest empty state are means over any states that are degenerate with them. Those within 0.3 eV can differ, since a flatter band nearby can outweigh that state.", "The rest of the states lies in shells that aren't named, such as most elements' outer s, or in no orbital, as between the atoms. Most metals' empty p shells aren't projected on, so their neighbours' counts and shares take in part of that weight.", "These states are calculated without spin–orbit coupling, which would split Br 4p, In 5p and Pb 6p.", "The remaining notes are on the crystal's structure and ground state.", "In our tests on five chlorides and bromides, the gap in r²SCAN with a U was up to 1.5 eV too narrow.", "With spin–orbit coupling a gap in r²SCAN+U+rVV10 is usually too narrow, so it needn't be nearer the real one than the gap without.", "r²SCAN+U+rVV10 can choose the wrong magnetic order, or give one to a crystal that really has none."], "caution": "The crystal's structure or ground state is in some doubt; see the notes after the results.", "values": {"filled_shells": {"Pb 6s": {"electrons_per_atom": 2.0, "centre_eV": -7.24, "lower_mark_eV": -8.4, "upper_mark_eV": -1.6}, "Pb 6p": {"electrons_per_atom": 1.4, "centre_eV": null, "lower_mark_eV": null, "upper_mark_eV": -1.9}, "Mn 3d": {"electrons_per_atom": 5.2, "centre_eV": -3.95, "lower_mark_eV": -4.7, "upper_mark_eV": -1.9}, "In 5s": {"electrons_per_atom": 2.0, "centre_eV": -2.25, "lower_mark_eV": -4.6, "upper_mark_eV": -0.2}, "In 5p": {"electrons_per_atom": 0.9, "centre_eV": null, "lower_mark_eV": null, "upper_mark_eV": -1.7}, "Br 4p": {"electrons_per_atom": 5.4, "centre_eV": -2.51, "lower_mark_eV": -4.3, "upper_mark_eV": -1.1}}, "shares_within_0.3_eV_of_the_valence_band_top_percent": {"Br 4p": 49, "In 5s": 45, "Mn 3d": 2, "In 5p": 1, "Pb 6s": 1, "Pb 6p": 1, "the rest": 1}, "shares_within_0.3_eV_of_the_conduction_band_bottom_percent": {"Pb 6p": 45, "In 5p": 14, "Br 4p": 10, "Mn 3d": 9, "In 5s": 1, "the rest": 21}, "shares_of_the_highest_filled_state_percent": {"Br 4p": 51, "In 5s": 43, "Mn 3d": 3, "In 5p": 1, "the rest": 1}, "shares_of_the_lowest_empty_state_percent": {"Pb 6p": 48, "In 5p": 11, "Br 4p": 8, "Mn 3d": 6, "the rest": 27}}, "structure": {"cell": {"a": 7.171, "b": 8.071, "c": 12.866, "beta": 122.57}, "sites": [["Pb", "2a", 0, 0, 0], ["Mn", "2d", 0.5, 0, 0.5], ["In", "4e", 0.2088, 0.0929, 0.7483], ["Br", "4e", 0.1378, 0.1678, 0.4546], ["Br", "4e", 0.2921, 0.7049, 0.4478], ["Br", "4e", 0.3806, 0.0275, 0.2633]], "relaxed_in": "r²SCAN+U+rVV10 (U = 1.7 eV on Mn)", "starting_structure": "a calculated one from the Alexandria database"}, "ground_state": {"method": "r²SCAN+U+rVV10", "program": "our DFT code", "energy_above_hull_meV_per_atom": 40, "magnetic_order": "antiferromagnetic"}, "notes_on_the_results": {"notes": ["Part of Pb 6p lies far down, among the s bands, which pull its lower mark down to −14.7 eV, and can pull its centre too, which comes out at −4.69 eV, so neither is given as a value.", "Part of In 5p lies far down, among the s bands, which pull its lower mark down to −14.8 eV, and can pull its centre too, which comes out at −4.70 eV, so neither is given as a value.", "The remaining notes are on the crystal's structure and ground state.", "The spins lie 7.2 Å or more apart and hardly couple, so they would be paramagnetic at all but the lowest temperatures.", "The ground state's band edges weren't searched for again with spin–orbit coupling, so its gap with that may be too wide."]}, "run_times": {"this_property": ["Our DFT code, r²SCAN+U+rVV10 single point with density of states (40 atoms, 3×3×3 k-mesh, 175-point k-mesh for the density of states, spin-polarised): 6.4 min on 16 vCPUs (Intel Xeon)."]}}